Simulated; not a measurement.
{"formula": "MnCu5Ge2", "space_group": "P4/mmm", "property": "magnetic ground state among collinear orders", "method": {"name": "r²SCAN", "program": "dft", "known_error": "On metals of V to Ni other than oxides and halides in our tests, it told rightly whether a magnet has a net moment or is an antiferromagnet in 82 of 96, made strong magnets' net moments 14% too large on average, and gave moments to 13 of 22 that have no magnetic order. Its competing phases and elements may have used any of our builds. Put on one zero, their energies agreed within 0.13 meV per atom in nine of ten, but about one magnetic run in fifty ended in another state."}, "notes": ["The moments are spins alone, and a site's is that within a sphere whose radius is about 0.4 of its atom's shortest bond.", "A label such as Ge2 counts that element's sites, in the structure's order.", "Plain r²SCAN's moments in the antiferromagnetic metals that we tested were about right where the measured ones are large, but 1 to 2 μB too high where those are about 2 μB or less. Plain r²SCAN also gives moments, small or large, to many metals that have no magnetic order."], "caution": "Some of these results are doubtful; see the notes after them.", "structure": {"cell": {"a": 3.697, "c": 7.464}, "sites": [["Mn", "1a", 0, 0, 0], ["Cu", "1d", 0.5, 0.5, 0.5], ["Cu", "4i", 0, 0.5, 0.2577], ["Ge", "1b", 0, 0, 0.5], ["Ge", "1c", 0.5, 0.5, 0]], "relaxed_in": "r²SCAN", "starting_structure": "a calculated one from the Open Quantum Materials Database"}, "values": {"magnetic_order": "antiferromagnetic", "kind_of_order_is_decided_in_this_method": true, "net_moment_μB_per_formula_unit": 0.0, "site_moments_μB": {"Mn": [3.66, -3.66], "Ge2": [0.1, -0.1]}, "list_of_orders": [{"order": "the ground state's order (spins opposed in none of the Mn–Mn pairs at 3.72 Å, half at 7.39 Å and none at 7.43 Å)", "energy_meV_per_magnetic_atom": -6.9}, {"order": "spins opposed in none of the Mn–Mn pairs at 3.72 Å, all at 7.39 Å and none at 7.43 Å", "energy_meV_per_magnetic_atom": -0.6}, {"order": "parallel spins", "energy_meV_per_magnetic_atom": 0}, {"order": "spins opposed in all of the Mn–Mn pairs at 3.72 Å, none at 7.39 Å and none at 7.43 Å", "energy_meV_per_magnetic_atom": 12.8}]}, "ground_state": {"method": "r²SCAN", "program": "dft", "energy_above_hull_meV_per_atom": 57}, "notes_on_the_results": {"notes": ["By their coarse meshes of k-points, the list's energies can be several meV off.", "The crystal's relaxation moved far from the starting structure.", "Spins are parallel out to 7.39 Å, and opposed in half of the Mn–Mn pairs at 7.46 Å and in none at 8.27 Å. The spins form (001) layers 7.5 Å apart, two up and two down.", "This is the lowest state found from 12 collinear starts. The list's distances and energies, per Mn, are from rougher runs with fewer k-points, on the structure relaxed from parallel spins. With the two compared states relaxed and with the full k-points, this state lies 5.6 meV per Mn below parallel spins. The list leaves out further states, from +29 up.", "In its magnetic order, a distortion shifts atoms by up to 0.02 Å, which is averaged out in the structure that is given."]}}